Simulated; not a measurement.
{"formula": "Mg6Ag2In", "space_group": "Immm", "property": "orbital make-up of the electronic states", "method": {"name": "r²SCAN, with Löwdin's projections of the states", "program": "our DFT code", "known_error": "In our tests on 61 crystals, our DFT code and VASP agreed within 0.05 eV on a centre and 1 point on a share nine times in ten, but another choice of orbitals often changes a share by 10 to 60% of itself, and typically moves a centre by 0.1 eV, or by 0.3 for an early metal's d and 0.7 for a metal's p."}, "notes": ["Our DFT code projects the states on free atoms' orbitals, made orthogonal by Löwdin's method, and our own script averages over energy, so counts and shares are approximate.", "A shell's centre is the mean energy of the middle 80% of its filled states, over all its element's atoms, and its marks are the means around their 10% and 90% points. Its count includes its share of the bonds, so a formally empty shell has one too.", "Energies are from the Fermi level, and states are counted down to −12 eV, or −17 for In 5s and In 5p. A shell may have gaps between its marks, so its centre is a mean and needn't be a level. Weight in a distant band can pull a mark far out, and the centre too.", "Densities of states are of both spins, and are converged to about 5%, except beside narrow peaks and in dips. Those at the Fermi level are averaged over about 0.1 eV, so beside a steep edge they take in its tail.", "These states are calculated without spin–orbit coupling, which would split In 5p."], "caution": "Some of these results are doubtful; see the notes after them.", "values": {"filled_shells": {"Ag 4d": {"electrons_per_atom": 9.9, "centre_eV": -5.66, "lower_mark_eV": -6.2, "upper_mark_eV": -5.1}, "In 5s": {"electrons_per_atom": 1.7, "centre_eV": -5.92, "lower_mark_eV": -7.8, "upper_mark_eV": -2.0}, "In 5p": {"electrons_per_atom": 3.7, "centre_eV": -2.64, "lower_mark_eV": -5.3, "upper_mark_eV": -0.6}}, "states_at_the_fermi_level_per_eV_per_atom": 0.31, "mean_states_per_eV_per_atom_in_ranges_from_the_fermi_level": {"−1.5 to 0 eV": 0.35, "−0.3 to 0 eV": 0.33, "0 to 0.3 eV": 0.29, "0 to 1.5 eV": 0.35}, "shares_at_the_fermi_level_percent": {"In 5p": 16, "In 5s": 3, "Ag 4d": 2, "the rest": 79}, "states_at_the_fermi_level_per_eV_per_atom_of_its_element": {"Ag 4d": 0.027, "In 5s": 0.077, "In 5p": 0.46}}, "structure": {"cell": {"a": 8.543, "b": 9.031, "c": 10.016}, "sites": [["Mg", "8l", 0, 0.2054, 0.1655], ["Mg", "8m", 0.302, 0, 0.25], ["Mg", "8n", 0.3117, 0.2905, 0], ["Ag", "4e", 0.1671, 0, 0], ["Ag", "4i", 0, 0, 0.3624], ["In", "2b", 0, 0.5, 0.5], ["In", "2d", 0.5, 0, 0.5]], "relaxed_in": "r²SCAN", "starting_structure": "a calculated one from the Alexandria database"}, "ground_state": {"method": "r²SCAN", "program": "our DFT code", "energy_above_hull_meV_per_atom": 41, "magnetic_order": "none"}, "notes_on_the_results": {"notes": ["Within 1.5 eV of the Fermi level the density of states, per eV and atom and averaged over about 0.1 eV, is highest (0.39) at +1.40 eV. Within 1.5 eV of the Fermi level it is lowest (0.28) at +0.25 eV.", "The rest of the states lies in shells that aren't named, such as most elements' outer s, or in no orbital, as between the atoms. At the Fermi level it is so large that the named shells are a poor description. Most metals' empty p shells aren't projected on, so their neighbours' counts and shares take in part of that weight."]}, "run_times": {"this_property": ["Our DFT code, r²SCAN single point with density of states (18 atoms, 6×6×6 k-mesh, 11×11×11 k-mesh for the density of states): 49 s on 16 vCPUs (AMD EPYC)."]}}